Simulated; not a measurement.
{"formula": "Ba2SrUO6", "space_group": "R-3", "property": "electric field gradients and quadrupole couplings", "method": {"name": "r²SCAN", "program": "dft", "known_error": "In our tests on 74 crystals, 83 quadrupole couplings of various elements lay typically 10% from the measured ones, and within 25% four times in five, though small ones can be far off."}, "notes": ["The gradients are for atoms at rest. Vzz is the tensor's principal value of largest size. A coupling is the size of eQVzz/h, for the isotope's tabulated quadrupole moment Q (Stone, IAEA, INDC(NDS)-0833, 2021). The gradients are calculated with harder PAW data than usual, which can change the gradients at elements other than U by about a tenth.", "Spin–orbit coupling is left out, which can move the gradients at and beside U. In our tests it moved some heavy elements' by next to nothing, and Bi's in Bi₂Se₃ by over half.", "The remaining notes are on the crystal's structure and ground state.", "A real form can lie above another if it is made at high pressure or temperature. DFT can also misrank two forms, as r²SCAN puts rutile above anatase, and hcp Co above bcc.", "Where empty 5f levels set the gap, that in r²SCAN can be far narrower than a hybrid functional's, and we haven't tested it against measurement.", "With spin–orbit coupling a gap in r²SCAN is usually too narrow, so it needn't be nearer the real one than the gap without."], "caution": "The crystal's structure or ground state is in some doubt; see the notes after the results.", "structure": {"cell": {"a": 6.331, "c": 15.067}, "sites": [["Ba", "6c", 0, 0, 0.2539], ["Sr", "3a", 0, 0, 0], ["U", "3b", 0, 0, 0.5], ["O", "18f", 0.0352, 0.4366, 0.246]], "relaxed_in": "r²SCAN", "starting_structure": "a calculated one from the Materials Project"}, "values": {"sites": {"Ba": {"Vzz_1e21_V_per_m2": 10.1, "asymmetry": 0.0, "isotope": "137Ba", "quadrupole_coupling_size_MHz": 57.7, "highest_NQR_line_MHz": 28.9}, "Sr": {"Vzz_1e21_V_per_m2": 4.31, "asymmetry": 0.0, "isotope": "87Sr", "quadrupole_coupling_size_MHz": 31.8, "highest_NQR_line_MHz": 5.3}, "U": {"Vzz_1e21_V_per_m2": 9.09, "asymmetry": 0.0, "Vzz_axis": "along c"}, "O": {"Vzz_1e21_V_per_m2": -0.96, "asymmetry": 0.75, "isotope": "17O", "quadrupole_coupling_size_MHz": 0.593, "highest_NQR_line_MHz": 0.163}}}, "ground_state": {"method": "r²SCAN", "program": "dft", "energy_above_hull_meV_per_atom": 7, "magnetic_order": "none"}, "notes_on_the_results": {"notes": ["The remaining notes are on the crystal's structure and ground state.", "The crystal lies 7 meV per atom above another structure of this formula, one from the Materials Project in space group P2_1/c."]}, "run_times": {"this_property": ["r²SCAN single point with electric field gradients (10 atoms, 6×6×6 k-mesh, 800 eV cutoff): 17 s on 4 vCPUs (AMD EPYC)."]}}